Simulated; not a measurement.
{"title": "The residual resistivity of amorphous Co20Si80", "composition, at.%": {"Co": 20.0, "Si": 80.0}, "series": ["The residual resistivity of amorphous Co–Si"], "method": "The Kubo–Greenwood formula, summed by our own script on the levels and velocities of plane-wave PAW DFT in VASP 6.6.1, in PBEsol, r²SCAN and LDA, all on structures that PBEsol relaxed at 400 eV on 2×2×2 k-points. Each method has one self-consistent run on each cell, on 8 other inequivalent k-points, at 400 eV, with a Gaussian smearing of 0.1 eV and the PBE PAW datasets Si and Co. The moments are collinear and began parallel, but were free to turn over, and no other magnetic order was tried. Each spin's resistivity is fitted alone, and the two are combined in parallel, as if no spin flipped. PBEsol comes first, since r²SCAN tends to overestimate metals' moments. Since weak moments are easily lost, each run's charge first settled without spin, and moments of 0.8 μB on each Co then had 20 steps of plain mixing, before Pulay's. The atoms' relaxation lacked that care, and may have had smaller moments or none. A periodic cell conducts perfectly by itself, so each one's conductivity, as a mean over directions, was summed with an added scattering rate η of 0.1 to 0.5 eV (a Lorentzian's half width), and fitted to 1/(ρ + aη) + cη. The result is the cells' mean ρ, and the extrapolation is our own. The atoms are at rest, so it leaves out phonons, as well as grain boundaries, surfaces, spin–orbit coupling and localisation beyond the cell.", "structures found by": "Three glasses of 140 atoms in a cube were quenched on the learned potential PET-MAD-XS, which has no spin, with every mass set to 40 u. Each random packing was held at 3200 K for 4 ps, cooled to 960 K at a fixed volume, in 20 ps, and then further at zero pressure. The learned potential PET-MAD relaxed its atoms, and PBEsol then relaxed those and its volume. That is a far faster quench than any real one, and a deposited film may be less dense, differently ordered, partly crystalline or of several phases.", "our tests": "We haven't tested the size of the glass's cell, or the speed of its quench.", "lab check": "This method missed its lab check on glasses. r²SCAN (or PBEsol, for one with moments) was off by a factor of 1.5 on average, where our limit for passing is 1.35, against the measured resistivities of 14 amorphous alloys of transition metals with Si, Al or N. It was too low for 12 of them, and sevenfold too low for the richest in Si. It also put two of Ti with Si in the wrong order, among three pairs that differ only in composition. All were of two elements, only one had N, and none had Cu, Ru, Rh, Ir, B, C, O or two transition metals.", "doubts": ["Its moments began parallel, and its electrons' spins never flip. Unaligned moments or spin–orbit coupling could raise the value. r²SCAN tends to overestimate metals' moments.", "In our lab check, glasses with 65% of Si or more came out too low, by up to sevenfold.", "Some of these results are doubtful; see the notes after them."], "results": {"PBEsol": {"the residual resistivity, in µΩ·cm": 196, "the same from each cell alone, µΩ·cm": [182, 191, 217], "the same from η of 0.2 to 0.6 eV, µΩ·cm": 196, "the same for each spin alone, along the starting moments and against them, as a mean over the cells with spin, µΩ·cm": [390, 390], "states at the Fermi level, per eV and atom": 0.34, "mean and largest size of an atom's moment, μB": [0.0, 0.0], "each cell's net moment and the sum of its atoms' moments' sizes, μB": [[0.0, 0.0], [0.0, 0.0], [0.0, 0.0]]}, "r²SCAN": {"the residual resistivity, in µΩ·cm": 227, "the same from each cell alone, µΩ·cm": [207, 221, 253], "the same from η of 0.2 to 0.6 eV, µΩ·cm": 226, "the same for each spin alone, along the starting moments and against them, as a mean over the cells with spin, µΩ·cm": [450, 460], "states at the Fermi level, per eV and atom": 0.31, "mean and largest size of an atom's moment, μB": [0.0, 0.37], "each cell's net moment and the sum of its atoms' moments' sizes, μB": [[0.0, 0.0], [0.6, 0.7], [0.1, 0.1]]}, "LDA": {"the residual resistivity, in µΩ·cm": 196, "the same from each cell alone, µΩ·cm": [181, 191, 216], "the same from η of 0.2 to 0.6 eV, µΩ·cm": 196, "the same for each spin alone, along the starting moments and against them, as a mean over the cells with spin, µΩ·cm": [390, 390], "states at the Fermi level, per eV and atom": 0.34, "mean and largest size of an atom's moment, μB": [0.0, 0.0], "each cell's net moment and the sum of its atoms' moments' sizes, μB": [[0.0, 0.0], [0.0, 0.0], [0.0, 0.0]]}}, "the methods' range, as % of their mean": 15, "each element's rough share of the states at the Fermi level within the atoms' spheres, in PBEsol, %": {"Co": 61, "Si": 39}, "the relaxed cells, in PBEsol": {"density, g/cm³": 3.93, "shortest and typical distance from an atom of the first element to the nearest of the second, Å": {"Co–Co": [2.46, 2.65], "Co–Si": [2.17, 2.23], "Si–Si": [2.27, 2.38]}}, "the first cell": {"vectors, Å": [[12.628, 0.0, 0.0], [0.0, 12.628, 0.0], [0.0, 0.0, 12.628]], "atoms, Å": [["Si", 10.18, 5.54, 11.33], ["Si", 9.36, 5.95, 7.83], ["Si", 11.53, 5.44, 3.32], ["Si", 3.77, 8.23, 7.63], ["Si", 8.42, 9.76, 1.52], ["Si", 11.64, 10.21, 6.23], ["Si", 4.26, 4.73, 3.88], ["Si", 12.61, 3.25, 7.92], ["Si", 6.38, 11.23, 0.23], ["Si", 3.11, 2.75, 2.95], ["Si", 9.44, 1.74, 3.15], ["Si", 11.86, 7.71, 5.51], ["Si", 12.28, 12.11, 7.73], ["Si", 0.16, 9.09, 9.31], ["Si", 3.13, 9.03, 4.42], ["Si", 4.84, 11.25, 2.99], ["Si", 2.35, 1.18, 5.05], ["Si", 12.63, 7.74, 3.25], ["Si", 10.47, 10.9, 4.09], ["Si", 9.61, 6.04, 1.98], ["Si", 12.35, 6.68, 12.46], ["Si", 11.39, 1.81, 1.66], ["Si", 3.86, 9.29, 1.37], ["Si", 3.48, 6.45, 1.5], ["Si", 8.23, 1.83, 5.39], ["Si", 7.63, 4.94, 11.16], ["Si", 7.89, 1.66, 10.95], ["Si", 4.94, 7.15, 12.39], ["Si", 11.58, 11.72, 1.54], ["Si", 8.22, 12.07, 2.09], ["Si", 9.21, 4.1, 9.39], ["Si", 0.55, 12.35, 11.78], ["Si", 12.17, 9.38, 11.65], ["Si", 1.7, 3.35, 6.03], ["Si", 3.76, 11.78, 5.01], ["Si", 6.98, 3.08, 9.19], ["Si", 2.79, 6.78, 5.77], ["Si", 2.09, 11.97, 1.64], ["Si", 7.06, 8.69, 12.43], ["Si", 9.4, 7.67, 5.67], ["Si", 4.1, 1.21, 1.42], ["Si", 5.11, 8.48, 9.94], ["Si", 9.18, 9.37, 11.36], ["Si", 2.88, 0.93, 8.07], ["Si", 1.2, 8.91, 6.79], ["Si", 6.3, 6.68, 4.58], ["Si", 6.35, 8.3, 7.42], ["Si", 6.64, 1.23, 7.51], ["Si", 12.05, 3.42, 11.45], ["Si", 5.57, 9.08, 3.84], ["Si", 5.48, 10.31, 6.08], ["Si", 3.15, 2.68, 9.88], ["Si", 4.59, 5.98, 10.22], ["Si", 6.64, 0.14, 4.0], ["Si", 0.14, 4.94, 1.34], ["Si", 1.93, 5.93, 3.3], ["Si", 2.59, 10.8, 11.95], ["Si", 4.14, 12.61, 11.3], ["Si", 10.66, 10.89, 10.09], ["Si", 7.27, 2.16, 2.0], ["Si", 10.39, 4.04, 0.63], ["Si", 11.87, 1.46, 5.36], ["Si", 6.31, 4.29, 2.57], ["Si", 10.13, 3.71, 4.31], ["Si", 11.25, 1.14, 11.97], ["Si", 8.42, 8.17, 3.37], ["Si", 1.0, 0.82, 3.16], ["Si", 10.25, 7.64, 0.34], ["Si", 0.95, 1.6, 9.34], ["Si", 6.17, 3.2, 4.81], ["Si", 1.86, 4.94, 8.02], ["Si", 2.13, 1.32, 12.49], ["Si", 1.44, 8.46, 0.42], ["Si", 2.21, 3.75, 12.07], ["Si", 7.36, 4.14, 6.65], ["Si", 7.29, 7.29, 9.51], ["Si", 9.59, 12.0, 0.17], ["Si", 10.62, 9.35, 8.25], ["Si", 5.7, 7.35, 2.24], ["Si", 1.01, 9.95, 2.71], ["Si", 1.09, 11.22, 9.62], ["Si", 5.49, 10.99, 10.23], ["Si", 0.24, 11.38, 4.37], ["Si", 10.39, 3.39, 6.62], ["Si", 0.55, 5.19, 5.07], ["Si", 5.38, 3.85, 10.89], ["Si", 5.12, 1.09, 5.58], ["Si", 9.97, 12.26, 6.31], ["Si", 1.04, 2.62, 1.52], ["Si", 12.25, 5.76, 10.08], ["Si", 7.74, 10.93, 5.41], ["Si", 2.28, 5.72, 10.47], ["Si", 8.54, 5.46, 4.58], ["Si", 8.23, 3.2, 0.08], ["Si", 9.15, 0.37, 8.53], ["Si", 4.46, 3.92, 0.94], ["Si", 9.81, 7.53, 9.62], ["Si", 6.09, 1.19, 12.38], ["Si", 7.83, 11.4, 10.93], ["Si", 6.05, 5.61, 8.18], ["Si", 10.58, 2.12, 9.71], ["Si", 1.56, 11.77, 6.3], ["Si", 1.81, 7.38, 8.66], ["Si", 10.69, 8.99, 2.62], ["Si", 3.15, 11.28, 8.44], ["Si", 7.15, 6.3, 0.52], ["Si", 6.51, 11.59, 8.03], ["Si", 3.93, 4.61, 6.8], ["Si", 11.7, 5.57, 7.68], ["Si", 2.95, 8.65, 11.13], ["Si", 8.6, 10.63, 7.67], ["Si", 4.57, 2.54, 7.7], ["Co", 11.43, 0.32, 3.45], ["Co", 9.56, 0.24, 10.71], ["Co", 4.04, 6.95, 3.9], ["Co", 4.13, 2.25, 11.9], ["Co", 5.02, 9.48, 12.02], ["Co", 0.95, 1.34, 6.88], ["Co", 7.54, 6.14, 2.7], ["Co", 6.1, 0.22, 1.82], ["Co", 7.28, 8.73, 5.36], ["Co", 8.89, 12.49, 4.3], ["Co", 4.15, 11.47, 0.88], ["Co", 8.5, 7.14, 11.44], ["Co", 2.24, 8.11, 2.54], ["Co", 4.96, 6.62, 6.45], ["Co", 11.05, 1.37, 7.54], ["Co", 3.82, 2.94, 5.16], ["Co", 1.11, 3.84, 9.98], ["Co", 7.62, 6.36, 6.46], ["Co", 0.77, 6.65, 6.75], ["Co", 8.63, 8.3, 7.74], ["Co", 0.59, 10.61, 0.57], ["Co", 0.98, 7.55, 10.8], ["Co", 4.95, 10.02, 8.25], ["Co", 11.98, 0.13, 9.87], ["Co", 8.59, 2.43, 7.58], ["Co", 2.33, 4.49, 1.6], ["Co", 10.53, 9.9, 0.53], ["Co", 3.09, 10.13, 6.4]]}, "notes_on_the_results": {"doubts": ["A relaxation stopped early, with forces of up to 0.25 eV/Å and pressures of up to 0.1 GPa."]}, "run_times": ["melting and quenching, on the learned potential PET-MAD-XS, 3 runs (140 atoms): 915 to 1,490 s each on 4 vCPUs (AMD EPYC, Intel Xeon).", "relaxations with the learned potential PET-MAD, and not DFT, 3 runs (140 atoms): 23 to 24 s each on 4 vCPUs (Intel Xeon).", "PBEsol test for moments, in VASP, 3 runs (140 atoms): 443 to 886 s each on 32 vCPUs (AMD EPYC).", "PBEsol relaxation, in VASP, 12 runs (140 atoms): 996 to 1,891 s each on 32 vCPUs (AMD EPYC, Intel Xeon).", "r²SCAN single point with optical matrix elements, in VASP, 3 runs (140 atoms): 2,678 to 4,205 s each on 32 vCPUs (AMD EPYC).", "PBEsol single point with optical matrix elements, in VASP, 3 runs (140 atoms): 1,136 to 1,825 s each on 32 vCPUs (AMD EPYC, Intel Xeon).", "LDA single point with optical matrix elements, in VASP, 3 runs (140 atoms): 1,161 to 1,728 s each on 32 vCPUs (AMD EPYC, Intel Xeon)."]}